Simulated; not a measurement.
{"formula": "VFeNiPt", "space_group": "I-4m2", "property": "optical response and colour of a metal", "method": {"name": "r²SCAN", "program": "dft", "known_error": "In our tests on 21 metals, its reflectance near 633 nm missed the measured one by 4 percentage points in the median, but by 19 to 28 in copper, TiN and AuAl₂, and in an earlier test by 38 in VN."}, "notes": ["The spectrum is that of independent particles, without local fields or spin–orbit coupling. The free electrons' damping isn't calculated, but taken as 0.1 eV. The transitions between bands are smeared by 0.1 eV, and their lifetimes, which would smooth peaks and dips, are left out.", "A reflectance is a flat surface's at normal incidence, and the colour is that of its mirror reflection in daylight. They and ε are means over polarisations. The film is free-standing and has that mean ε, and the sunlight is AM1.5G. The sphere is far smaller than the wavelength, and a value for a range is a mean over photon energy.", "These are the figures of the magnetic order that is given, and can change much with that order. The plasma energy and colour can be far off if the moments are false.", "The lowest plasmon is taken as the first energy at which ε₁ rises through zero with an ε₂ under 2, or under 5 if that zero is sharp. The strongest peak of energy loss can lie far higher. Over 8 eV ε₁ often grazes zero, so the plasmon can be many eV wide, and another zero could have counted. Its energy hasn't been tested against measurement.", "The remaining notes are on the crystal's structure and ground state.", "r²SCAN puts the magnetic metals Cr, Fe and Co too low in energy beside many of their compounds, so one that has been made can seem unstable, most of all where that element is among its competing phases.", "r²SCAN can give a metal moments that are too large, or that the real one lacks, and can choose the wrong order."], "structure": {"cell": {"a": 3.714, "c": 7.43}, "sites": [["V", "2a", 0, 0, 0], ["Fe", "2c", 0, 0.5, 0.25], ["Ni", "2b", 0, 0, 0.5], ["Pt", "2d", 0, 0.5, 0.75]], "relaxed_in": "r²SCAN", "starting_structure": "a calculated one from the Alexandria database"}, "values": {"unscreened_plasma_energy_of_free_electrons_eV": 4.0, "least_unscreened_plasma_energy_over_polarisations_eV": 3.74, "polarisation_of_plasmon_and_onset": "along c", "lowest_plasmon_eV": 11.65, "interband_onset_eV": null, "reflectance_percent": {"450 nm": 61, "550 nm": 61, "633 nm": 61, "650 nm": 61}, "permittivity_at_633_nm": {"ε1": 5.6, "ε2": 34}, "interband_ε2": {"0.5 eV": 67, "0.75 eV": 38, "1 eV": 30, "1.25 eV": 36, "1.5 eV": 41, "2 eV": 35, "3 eV": 23, "5 eV": 7.2}, "colour_CIELAB": {"L*": 83, "a*": 0, "b*": -1, "C*": 1}, "sunlight_absorbed_by_an_opaque_piece_percent": 38, "daylight_through_a_10_nm_film_percent": 12, "width_of_hyperbolic_range_eV": 0.0, "absorption_of_a_small_sphere_in_water_um2_per_um3": {"400 to 700 nm": 9.0, "700 to 1350 nm": 3.2}, "mean_interband_ε2_from_800_to_2500_nm": 39}, "ground_state": {"method": "r²SCAN", "program": "dft", "energy_above_hull_meV_per_atom": 70, "magnetic_order": "ferrimagnetic"}, "notes_on_the_results": {"notes": ["The free electrons' plasma energy is 4.00 eV (3.7 across c and 4.5 along c). The plasmon is given for light polarised along c, where the crystal conducts best. That polarisation's ε₁ first rises through zero at 1.03 eV, but with an ε₂ of 38 that is too damped to count as a plasmon. The lowest zero that is sharp, or has little loss, is the plasmon at 11.65 eV.", "Up to 8 eV, the mean ε₂ of the transitions between bands has a local peak of 41 at 1.5 eV. For light polarised along c, the ε₂ of the transitions between bands is already over 1 at 0.3 eV, the lowest energy that is looked at, so no onset is given. A clear window, in which it stays under 1 just above the plasmon, is looked for only where the plasmon lies under 5 eV.", "At 633 nm, by axis, ε is 11 + 39i across c and −5.0 + 26i along c.", "The absorption of a small sphere of it in water has no strong, clear peak between 0.5 and 5 eV, but rises to 73 μm² per μm³ by 5 eV. The sphere's plasmon needs ε₁ near −3.5 and a small ε₂.", "From 1.59 eV to 2.14 eV, ε₁ is negative for one polarisation and positive for another, and that is the widest of several such stretches. But to count as hyperbolic it has to be larger in size than ε₂ in both, and no such range is 0.05 eV wide. Within that stretch it comes nearest at 1.88 eV, where ε is 11 + 36i across c and −6.2 + 29i along c."]}, "run_times": {"this_property": ["r²SCAN single point with independent-particle optics (4 atoms, 3,888 k-points, 972-point k-mesh for the optics, 71 bands, k·p interpolation between the k-points, spin-polarised): 2.2 min on 4 vCPUs (AMD EPYC)."]}}